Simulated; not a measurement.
{"formula": "SrYAgTe2S", "space_group": "Cmcm", "property": "Seebeck coefficient against doping and temperature", "of": {"carriers": "electrons"}, "method": {"name": "Boltzmann equation at a constant relaxation time, on HSE06's bands with spin–orbit coupling, as our own script fitted them to its levels and r²SCAN's", "program": "The DFT code and BoltzTraP2 26.3.1", "known_error": "In our only tests with gaps over 1 eV in r²SCAN, on three oxides and TiCoSb, whose gaps reach 2.2 eV, it fell short of all 14 measured coefficients, typically by a third. Our checks add no k-points between the lines that a note describes, so a value can occasionally be off by several times what they show, above all where many bands cross near an edge, as in a supercell."}, "notes": ["Each mass is that of one parabolic band with as many electrons and the same conductivity or Seebeck coefficient.", "The values without an axis are for grains of all orientations side by side.", "While one sign of carrier conducts, the coefficient depends on how the relaxation time changes with energy, and not on its length. The second set of values has scattering in proportion to the density of states, which in doped crystals missed measurements by more, nearly always falling short, and sometimes had the wrong sign.", "The highest power factor is sought among the dopings of 10¹⁷ to 10²¹ per cm³ that give the coefficient the carriers' own sign, and leave the Fermi level within 0.5 eV of the gap.", "Doping only moves the Fermi level in the static crystal's bands, which is crude at 10²¹ per cm³. Phonon drag and polarons are left out, and whether the crystal can be so doped or so heated isn't calculated.", "The remaining notes are on the crystal's structure and ground state.", "r²SCAN+rVV10 puts Cu's and Ag's filled d levels too high, so such a compound's gap is typically 0.6 to 1.1 eV too narrow, and can close.", "With spin–orbit coupling a gap in r²SCAN+rVV10 is usually too narrow, so it needn't be nearer the real one than the gap without."], "structure": {"cell": {"a": 4.334, "b": 14.421, "c": 10.567}, "sites": [["Ag", "4c", 0, 0.4815, 0.25], ["Sr", "4c", 0, 0.7283, 0.25], ["Y", "4a", 0, 0, 0], ["Te", "8f", 0, 0.353, 0.0559], ["S", "4c", 0, 0.0768, 0.25]], "relaxed_in": "r²SCAN+rVV10", "starting_structure": "a calculated one from the Open Quantum Materials Database"}, "values": {"net_doping_per_cm3": [1e+18, 1e+19, 1e+20, 1e+21], "seebeck_coefficient_microvolt_per_K": {"300 K": [-410, -220, -75, -25], "600 K": [-506, -310, -137, -47], "900 K": [-565, -369, -186, -66]}, "seebeck_coefficient_with_scattering_by_density_of_states_microvolt_per_K": {"300 K": [-362, -174, -43, -7], "600 K": [-450, -255, -87, -14], "900 K": [-501, -305, -124, -23]}, "seebeck_coefficient_by_axis_microvolt_per_K": {"a": {"300 K": [-413, -222, -78, -31], "600 K": [-512, -316, -144, -57], "900 K": [-576, -380, -198, -78]}, "b": {"300 K": [-409, -218, -72, -7], "600 K": [-500, -304, -128, -17], "900 K": [-551, -354, -168, -28]}, "c": {"300 K": [-406, -215, -70, -20], "600 K": [-496, -301, -126, -34], "900 K": [-551, -354, -170, -47]}}, "conductivity_over_relaxation_time_1e18_per_ohm_m_s": {"300 K": [0.057, 0.57, 5.3, 39], "600 K": [0.054, 0.54, 5.1, 38], "900 K": [0.051, 0.51, 4.8, 37]}, "conductivity_over_relaxation_time_by_axis_1e18_per_ohm_m_s": {"a": {"300 K": [0.09, 0.9, 8.7, 81], "600 K": [0.088, 0.88, 8.6, 80], "900 K": [0.086, 0.86, 8.5, 78]}, "b": {"300 K": [0.049, 0.49, 4.4, 20], "600 K": [0.045, 0.45, 4.1, 20], "900 K": [0.041, 0.4, 3.7, 18]}, "c": {"300 K": [0.032, 0.31, 2.7, 15], "600 K": [0.029, 0.28, 2.6, 15], "900 K": [0.026, 0.25, 2.3, 14]}}, "undoped_seebeck_coefficient_microvolt_per_K": {"600 K": 4, "900 K": -11}, "undoped_seebeck_coefficient_with_scattering_by_density_of_states_microvolt_per_K": {"600 K": -287, "900 K": -260}, "undoped_seebeck_coefficient_by_axis_microvolt_per_K": {"a": {"600 K": 24, "900 K": -20}, "b": {"600 K": 234, "900 K": 195}, "c": {"600 K": -747, "900 K": -608}}, "undoped_conductivity_over_relaxation_time_1e18_per_ohm_m_s": {"600 K": 5.3e-06, "900 K": 0.0009}, "undoped_conductivity_over_relaxation_time_by_axis_1e18_per_ohm_m_s": {"a": {"600 K": 8.8e-06, "900 K": 0.0015}, "b": {"600 K": 5.3e-06, "900 K": 0.0009}, "c": {"600 K": 1.9e-06, "900 K": 0.00029}}, "undoped_carriers_of_each_sign_per_cm3": {"600 K": 50000000000000.0, "900 K": 9200000000000000.0}, "fermi_level_above_the_conduction_band_bottom_eV": {"300 K": [-0.06, 0.01, 0.14, 0.5], "600 K": [-0.17, -0.05, 0.12, 0.49], "900 K": [-0.31, -0.13, 0.09, 0.48]}, "conductivity_mass_in_electron_masses": {"300 K": [0.49, 0.5, 0.53, 0.73], "600 K": [0.52, 0.53, 0.55, 0.74], "900 K": [0.55, 0.56, 0.58, 0.76]}, "seebeck_mass_in_electron_masses": {"300 K": [0.52, 0.53, 0.56, 0.84], "600 K": [0.55, 0.55, 0.58, 0.79], "900 K": [0.58, 0.58, 0.61, 0.75]}, "highest_power_factor_over_relaxation_time_1e10_W_per_m_K2_s": {"300 K": 3.3, "600 K": 9.6, "900 K": 19}, "doping_at_that_power_factor_per_cm3": {"300 K": 4e+19, "600 K": 1e+20, "900 K": 3e+20}, "seebeck_coefficient_at_that_power_factor_microvolt_per_K": {"300 K": -127, "600 K": -121, "900 K": -112}, "gap_of_these_bands_eV": 1.39}, "ground_state": {"method": "r²SCAN+rVV10", "program": "dft", "energy_above_hull_meV_per_atom": 55, "magnetic_order": "none"}, "notes_on_the_results": {"notes": ["The bands are r²SCAN's, corrected by a fit to HSE06's own levels at 36 k-points. Near the edges the fit misses a point that is left out of it by about 2 meV, on average.", "The bands have a gap of 1.39 eV, against a gap of 1.06 eV in r²SCAN with spin–orbit coupling.", "Within 0.3 eV of their bottom, the conduction bands have minima at the zone-boundary point k = (0, 1, 0) (one valley). Here k is in the reciprocal axes of the conventional cell. Valleys with a barrier of under 15 meV between them count as one. Where two bands cross, the interpolation can make the crossing look like a valley.", "The sums count the calculated bands' states within 1.2 eV of the band edges, with BoltzTraP2's limit on the Fermi function's argument (fd._FD_XMAX) set to 60. For the second set, our script finds the mean squared velocity at each energy in bins of 0.005 meV, on up to eight randomly shifted k-meshes.", "BoltzTraP2 interpolated the bands from 344 k-points that symmetry leaves distinct, and misses further points near the edges by about 1 meV. The crystal's lattice planes lie up to 10.6 Å apart, so each k-point near a band edge was put on a line of 12 across the zone, at right angles to those planes. As a check, the sums were repeated with lines of half as many, and with a Fourier series that is smoother from one line to the next, each time with other random shifts. That changes the given tables of Seebeck coefficients and conductivities by 3% or less, with a coefficient's size taken as at least 86 μV/K and at most 500.", "The undoped values hang on the gap, and the coefficient above all on the assumption that electrons and holes have the same relaxation time. At 600 K the two sets disagree even in its sign, so the bands alone don't settle it. At 600 and 900 K they hold only for a perfect crystal, since a real one's defects can outnumber so few carriers. At 300 K so few carriers cross the gap that they aren't given."]}, "run_times": {"this_property": ["r²SCAN single point, 2 runs (12 atoms): 13 s (48 k-points) and 17 s (120 k-points) on 4 vCPUs (AMD EPYC).", "r²SCAN single point with band energies (12 atoms, 48 k-points, bands at 52 k-points): 10 s on 16 vCPUs (AMD EPYC).", "r²SCAN single point with band energies (12 atoms, 48 k-points, bands at 13 k-points): 12 s on 4 vCPUs (AMD EPYC).", "r²SCAN+SOC single point with band energies, 6 runs (12 atoms, 48 k-points): from 17 s (bands at 6 k-points) to 47 s (bands at 80 k-points) on 16 vCPUs (Intel Xeon), summing to 2.8 min.", "Gaussian-process model of a hybrid's correction to the bands, 3 runs: 1 s each on 4 vCPUs (Intel Xeon), summing to 3 s.", "HSE06+SOC single point with band energies, 2 runs (12 atoms, 12 k-points, light settings): 3.3 min (bands at 12 k-points) and 3.4 min (bands at 18 k-points) on 16 vCPUs (Intel Xeon).", "r²SCAN+SOC single point with band energies, 2 runs (12 atoms, 48 k-points, bands at 96 k-points): 82 to 88 s each on 16 vCPUs (Intel Xeon).", "BoltzTraP2, band interpolation and Boltzmann transport, 3 runs (12 atoms, 9 bands): from 13 s to 16 s (both of those: 344 irreducible k-points) on 4 vCPUs (Intel Xeon), summing to 43 s.", "BoltzTraP2, band interpolation and search for valleys (12 atoms, 9 bands, 158 irreducible k-points): 5 s on 4 vCPUs (Intel Xeon).", "Together these used 3.4 vCPU-hours."]}}